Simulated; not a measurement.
{"formula": "Mg8Ir", "space_group": "I4/mmm", "property": "electric field gradients and quadrupole couplings", "method": {"name": "r²SCAN", "program": "dft", "known_error": "These runs use's own PAW data, which differ from the ground state's."}, "notes": ["The gradients are for atoms at rest. Vzz is the tensor's principal value of largest size. A coupling is the size of eQVzz/h, for the isotope's tabulated quadrupole moment Q (Stone, IAEA, INDC(NDS)-0833, 2021). A site's number counts its element's sites in the structure's order.", "Spin–orbit coupling is left out, which can move the gradients at and beside Ir. In our tests it moved some heavy elements' by next to nothing, and Bi's in Bi₂Se₃ by over half."], "caution": "Some of these results are doubtful; see the notes after them.", "structure": {"cell": {"a": 9.539, "c": 3.946}, "sites": [["Mg", "8h", 0.3494, 0.3494, 0], ["Mg", "8i", 0.3232, 0, 0], ["Ir", "2a", 0, 0, 0]], "relaxed_in": "r²SCAN", "starting_structure": "a calculated one from the Alexandria database"}, "values": {"sites": {"Mg1": {"Vzz_1e21_V_per_m2": 0.72, "asymmetry": 0.1, "isotope": "25Mg", "quadrupole_coupling_size_MHz": 3.48, "highest_NQR_line_MHz": 1.04}, "Mg2": {"Vzz_1e21_V_per_m2": -0.49, "asymmetry": 0.5, "isotope": "25Mg", "quadrupole_coupling_size_MHz": 2.34, "highest_NQR_line_MHz": 0.672}, "Ir": {"Vzz_1e21_V_per_m2": 7.46, "asymmetry": 0.0, "Vzz_axis": "along c", "isotope": "191Ir", "quadrupole_coupling_size_MHz": 147, "highest_NQR_line_MHz": 73.6}}}, "ground_state": {"method": "r²SCAN", "program": "dft", "energy_above_hull_meV_per_atom": 91, "magnetic_order": "none"}, "notes_on_the_results": {"notes": ["By Löwdin's projections in the DFT code, Ir's d orbitals hold 8.79 electrons, and dxy + dx²−y² − (dxz + dyz)/2 − dz² is −0.02, with z along the axis of Vzz. These counts move charge from anions to cations, so they compare only between sites with like neighbours, and to about 0.03 electron. A positive imbalance makes Vzz more positive, but uneven p orbitals, which aren't counted, often outweigh it.", "The gradient at Ir is less sure than the known error says.", "At Mg1 and Mg2, a coarser mesh of k-points may change the gradient by up to a quarter, or by 0.04 × 10²¹ V/m² where it is small."]}, "run_times": {"this_property": ["r²SCAN single point with electric field gradients (9 atoms, 2,187 k-points): 89 s on 4 vCPUs (Intel Xeon).", "r²SCAN single point with electric field gradients on a coarser k-mesh as a check (9 atoms, 1,029 k-points): 42 s on 4 vCPUs (Intel Xeon).", "r²SCAN single point (9 atoms, 648 k-points): 16 s on 4 vCPUs (AMD EPYC).", "Together these used 9.8 vCPU-minutes."]}}